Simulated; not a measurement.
{"property": "migration barrier, by several methods", "host": "LiTaO3", "host_structure": "rhombohedral", "defect": "interstitial F", "charge": -1, "unpaired_electrons": 0, "definition": "The highest point of the lowest path that was found on which the guest can travel without end in at least one direction, counted from the defect's lowest form (a form is a relaxed local minimum), at a fixed charge and spin. As for diffusion in equilibrium, the path needn't pass through that form, though a guest that starts there has to get out of it first. The guest may take a host atom's site while that atom stays beside it (within 3.3 Å for the lowest form, unless the path has a lower one, and about 4.7 Å on the way, or 0.3 Å more in the larger cell). It leaves out the energy to form the defect, and any trapping at others. That path is r²SCAN's, for travel in all three dimensions. A rough first look in r²SCAN tried the charges +1 and −1. This one was taken as the lowest of those over part of the gap. It needn't be the stable one at a given Fermi level.", "in_every_method": "The structures are r²SCAN's, in fixed supercells on the host's r²SCAN lattice, and the other methods' values are at those. A method shares the doubts of those that it builds on. There is no zero-point, thermal or spin–orbit term, and the two functionals have no added dispersion term. The values are for supercells with no spin polarisation, and a state with opposite moments on two parts of the defect can be lower. A charged cell has a uniform background, and no correction, which would nearly cancel in a barrier.", "check_against_measurements": "The only measured barriers of interstitials in oxides were of H, Li and He in TiO₂, SnO₂ and In₂O₃. The methods agreed far better with each other than with those. The search can miss a lower form or path, which no later method would mend, and a measured barrier can include trapping or be along a harder direction.", "methods": [{"method": "r²SCAN", "program": "dft", "how": "Plane-wave PAW DFT, on the host's r²SCAN lattice, with the supercell fixed and all atoms free. Forms were relaxed from many starts and joined by climbing-image elastic bands, in r²SCAN at 420 eV, in 80 sites with one mean-value k-point. The search then went on from its low forms and hops in 250 sites with the Γ point. In all it took 134 relaxations and 121 bands in r²SCAN. r²SCAN's barrier is from single points on the deciding structures, at 520 eV with one mean-value k-point. Those runs were made earlier, and aren't among the times below.", "known_error": "It missed 5 measured barriers in oxides by 0.42 eV on average (at worst 1.16 too low).", "barrier_eV": 0.58}, {"method": "HSE06", "program": "dft", "how": "r²SCAN's value, plus the change from r²SCAN to HSE06 in self-consistent single points, in 80 sites at 520 eV with one mean-value k-point.", "known_error": "It missed 5 measured barriers in oxides by 0.44 eV on average (at worst 1.17 too low).", "barrier_eV": 0.58}, {"method": "RPA+ on r²SCAN's orbitals", "program": "dft", "how": "r²SCAN's value, plus the change from r²SCAN to exact exchange with random-phase correlation and a local short-range correction, evaluated once on r²SCAN's orbitals. That is for the whole cell of 80 sites at 500 eV, without the cores' correlation, at the one k-point (½, ½, 0).", "known_error": "It missed 5 measured barriers in oxides by 0.47 eV on average (at worst 1.16 too low). Another k-point moved its change by up to 0.24 eV in a test with a small gap, and by 0.03 or less in four others.", "barrier_eV": 0.6, "each_run_with_its_scf": ["11.4 minutes on 32 vCPUs, with 19 GiB", "11.1 minutes on 32 vCPUs, with 19 GiB"]}, {"method": "RPA+ on HSE06's orbitals", "program": "dft", "how": "HSE06's value, plus the change from HSE06 to exact exchange with random-phase correlation and a local short-range correction, evaluated once on HSE06's orbitals. That is for the whole cell of 80 sites at 500 eV, without the cores' correlation, at the one k-point (½, ½, 0).", "known_error": "It missed 5 measured barriers in oxides by 0.47 eV on average (at worst 1.16 too low). Other k-points moved its change by up to 0.05 eV in five hops in Si and Ge.", "barrier_eV": 0.59, "each_run_with_its_scf": ["16.4 minutes on 32 vCPUs, with 28 GiB", "18.9 minutes on 32 vCPUs, with 28 GiB"]}, {"method": "CCSD(T) embedded in RPA+", "program": "dft", "how": "The value in RPA+ on HSE06's orbitals, plus the change when coupled cluster with singles, doubles and perturbative triples replaces it for 80 electrons on and around 1 F, 4 Li, 6 O and 2 Ta, in the same cell and at the same k-point. It keeps about 8 to 11 virtual natural orbitals for each occupied one, with an MP2 correction for more. The rest of the crystal stays in RPA+.", "known_error": "It missed 5 measured barriers in oxides by 0.46 eV on average (at worst 1.13 too low). A larger region or more virtual orbitals moved it by up to 0.03 eV in five simple closed-shell hops.", "barrier_eV": 0.57, "each_run_with_its_scf_and_rpa": ["85.9 minutes on 60 vCPUs, with 44 GiB", "70.8 minutes on 60 vCPUs, with 43 GiB"]}], "warnings_in_those_runs": {"correlation_precision": "With these settings, the correlated method runs partly below double precision."}, "structures": {"about": "r²SCAN's places in the smaller cell, in Å, of the atoms near the change, at the minimum and then at the saddle, where like atoms are paired by nearness. The saddle needn't lie beside the minimum, so the arrows needn't show a single hop, and an atom's periodic image may be nearer to the guest than the place that is shown. A star marks CCSD(T)'s region.", "unit_cell_ang": [[5.137, 0.0, 0.0], [-2.568, 4.449, 0.0], [0.0, 0.0, 13.802]], "supercell_ang": [[-5.137, 8.897, 0.0], [5.137, 8.897, 0.0], [-5.137, -2.966, -9.201]], "atoms": ["F* 0.00 0.00 0.00 → 1.20 -0.45 0.49", "Li* 2.54 4.42 -1.72 → 2.48 4.28 -0.93", "O* 1.80 0.26 1.45 → 1.73 1.12 1.88", "Li* -0.07 -0.01 -1.79 → -0.06 -0.01 -1.71", "Li* 2.46 1.41 2.94 → 2.44 1.45 3.55", "Li* 2.55 -1.47 0.61 → 2.62 -1.68 0.53", "O* 3.56 2.77 -1.03 → 3.55 2.66 -1.04", "Ta* -0.05 -0.01 1.99 → 0.10 0.06 2.18", "O* 0.60 4.42 -1.09 → 0.53 4.44 -1.10", "Ta* 2.52 1.47 -0.08 → 2.45 1.41 0.04", "O* 3.43 6.16 -1.04 → 3.36 6.07 -1.04", "O* 1.84 2.91 1.22 → 1.93 3.27 0.85", "O* 4.07 4.27 -3.34 → 4.11 4.26 -3.38", "O 1.58 3.18 -3.42 → 1.58 3.14 -3.41", "O 1.86 5.88 -3.39 → 1.86 5.91 -3.45", "O 0.99 -1.86 -1.14 → 0.80 -1.85 -1.33", "O 0.51 1.42 3.49 → 0.37 1.33 3.77", "O -0.74 -1.73 1.41 → -0.71 -1.59 1.27", "O -1.20 1.44 1.42 → -1.02 1.29 1.22", "O 1.02 1.82 -1.16 → 0.87 1.70 -1.06", "O -2.14 -0.01 -1.13 → -1.96 -0.10 -1.06", "O 3.10 -0.10 -1.03 → 3.08 -0.09 -1.03", "O 4.16 1.33 1.21 → 4.19 1.28 1.15", "O 0.90 -1.23 3.48 → 0.99 -1.28 3.40", "O 4.15 4.56 1.22 → 4.18 4.64 1.26", "O 3.58 -0.17 3.58 → 3.58 -0.19 3.58", "O 1.52 -3.12 1.24 → 1.53 -3.17 1.17", "O 1.51 5.74 1.24 → 1.50 5.84 1.25", "Ta -0.07 -3.01 -0.08 → -0.11 -2.94 -0.08", "Li -0.11 2.97 0.60 → -0.07 2.98 0.54", "Ta 2.49 4.45 -4.74 → 2.55 4.41 -4.68", "Ta 5.08 2.95 -2.41 → 5.07 2.97 -2.35", "Ta -2.65 1.48 -0.08 → -2.61 1.44 -0.12", "Ta -0.05 2.97 -2.42 → -0.03 2.95 -2.41", "Ta 2.49 7.41 -2.42 → 2.50 7.37 -2.40", "O 3.43 3.12 3.54 → 3.43 3.14 3.49", "Li -2.63 -1.54 0.61 → -2.58 -1.46 0.70", "Ta 2.51 4.42 2.19 → 2.51 4.45 2.18", "Ta -0.06 5.92 -0.12 → -0.05 5.96 -0.09", "O 5.70 4.36 -1.04 → 5.67 4.33 -1.01", "O 4.45 -1.53 1.23 → 4.42 -1.53 1.25", "Li 5.08 2.95 0.52 → 5.08 2.97 0.55"]}, "run_times": ["r²SCAN single point, in the DFT code, 2 runs (81 atoms): 8 to 9 s each on 16 vCPUs (AMD EPYC).", "HSE06 single point, in the DFT code, 2 runs (81 atoms): 35 to 37 s each on 16 vCPUs (AMD EPYC).", "RPA+ single point on r²SCAN's orbitals, in the DFT code, 2 runs (81 atoms): 665 to 683 s each on 32 vCPUs (AMD EPYC).", "RPA+ single point on HSE06's orbitals, in the DFT code, 2 runs (81 atoms): 983 to 1,137 s each on 32 vCPUs (AMD EPYC).", "CCSD(T) within RPA+ single point on HSE06's orbitals, in the DFT code, 2 runs (81 atoms): 4,247 to 5,154 s each on 60 vCPUs (Intel Xeon)."]}